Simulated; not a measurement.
{"formula": "GaN", "crystal": "GaN", "space_group": "P6_3mc", "property": "how much a point defect lowers the lattice thermal conductivity", "of": {"defect": "Ni between the atoms", "charge": 0, "unpaired_electrons": 0, "masses_amu": {"Ni": 58.7}, "1e20_per_cm3_as_percent_of_the_atoms": 0.11}, "series": ["Defects between the atoms in GaN, at a charge of 0, as scatterers of heat", "Ni between the atoms in GaN, at each charge, as a scatterer of heat", "Ni between the atoms in different crystals, at a charge of 0, as a scatterer of heat"], "method": {"programs": "VASP 6.6.1 for the forces, phono3py 4.13 for three-phonon scattering and the Boltzmann equation, FourPhonon 1.3 for four-phonon scattering, and our own scripts for the sum over the three lowest branches, isotope scattering (by Tamura's formula), relaxations, force constants and T-matrix", "steps": ["The defect's spin and starting structure were taken from a separate search of ours in VASP, among several structures. By that search's energies in r²SCAN, set against HSE06's band edges, this is its stable charge for Fermi levels from 2.05 to 3.21 eV above the valence-band top, in a gap of 3.21 eV.", "It was relaxed in r²SCAN in supercells of 72 and 192 sites, and from r²SCAN's structure in HSE06 and in PBEsol in 72, each at that method's own lattice constants. Since one k-point can distort a defect in the small supercell, r²SCAN relaxed it there with 3 symmetric ones, and the force that one alone then leaves was taken out of the other two methods' relaxations. Its distances and stretching constants are given for the large supercell in r²SCAN, and for the small one in the other two.", "In each of those, force constants were calculated for the guest and its first neighbours, and for any far-moved or spin-bearing atoms and their neighbours, by moves of ±0.02 Å, with symmetry used for equivalent atoms. In r²SCAN's small supercell that was done for the nearest 14 atoms, out to about the second neighbours, and every method takes the outer ones' part from there. HSE06 and PBEsol take the change from the small supercell to the large one from r²SCAN. Further out, to about 9 Å, the change in the force constants comes from the defect's strain and the pure crystal's third-order constants.", "Each phonon's rate of scattering is the T-matrix's, which holds to all orders for one defect in an endless crystal (after Mingo and others, 2010). It's averaged over the defect's orientations, multiplied by the concentration, and added to the phonon's other rates. A rate that is given for a frequency is a weighted mean over the phonons within about 12% of it, each scaled to it as the fourth power (or within about 20% and as the square, for the pure crystal's). So near a sharp resonance it can be far from the rate at that very frequency. Mass and bonds interfere, so their separate parts don't add up to the whole. A resonance here is a frequency at which one scattering channel's phase shift rises through an odd multiple of π/2, where that channel scatters as strongly as it can. It may be sharp or very broad, and is counted only if the shift goes on by at least 0.1π before it falls back. The shifts are found with the crystal's spectrum smoothed over about 0.2% of its highest frequency, so a resonance that needs a sharper feature of that spectrum, such as a flat band's edge, isn't counted. In 200 tests on coarser grids of frequencies and wavevectors, 96% gave the same result within 3%. In the others the lowest resonance moved by up to 60%, or was found on only one grid.", "The pure crystal was relaxed in each method, at 0 K and with no thermal expansion. HSE06's was relaxed in r²SCAN with the hybrid's change in the forces and stress added, as found in a supercell of 72 atoms.", "Its harmonic force constants come from moving each atom by ±0.02 Å, in r²SCAN in a supercell of 192 atoms. HSE06's and PBEsol's are those, plus the method's own difference from r²SCAN in 72 atoms. Each supercell has one k-point, away from Γ, and a cutoff of 420 eV. The dipoles' long-range part has VASP's Born charges in PBEsol, and the electronic permittivity in r²SCAN from our DFT code. It's multiplied by 1.05 in HSE06 and 0.91 in PBEsol, as fitted to their distant force constants.", "Its third- and fourth-order constants were fitted to the forces in small, randomly shaken supercells, in r²SCAN and in PBEsol. HSE06 has no fit of its own. It takes r²SCAN's, with the third order multiplied by 0.99, the ratio of the two methods' cubic forces in one shaken supercell.", "The conductivity is the lattice's alone, with three-phonon, four-phonon and natural isotope scattering, and is a mean over directions unless one is named. Relaxation times were summed over a mesh of 10,935 wavevectors, except in the three lowest branches, which our own script summed over 6,000 distinct ones that crowd towards Γ. There the three- and four-phonon rates are interpolated, with the three-phonon ones near Γ calculated on meshes two and four times as fine. For longer waves than were calculated, both are taken to fall as the square of the frequency. What the full solution of the Boltzmann equation adds to the relaxation times' result was taken from a mesh of 2,025 wavevectors, and the tunnelling between branches was added."], "known_error": "This method missed our pass mark against measurements at 300 K. For 11 impurities that give few free carriers, r²SCAN's added thermal resistivity is typically off by a factor of 1.6, either way, where the mark was 1.5. The worst three are off by 2.5 to 3, and the conductivity itself typically by 22%. Of 21 pairs of their samples that differ clearly, 15 are in the right order. A twelfth impurity gave no result. No interstitial is in that check. The change in the force constants is cut off beyond the nearest atoms, in every method alike. Against r²SCAN's own forces for a frozen sound wave, on ten dopants, that put the bonds' part of the scattering off by about 10% in the middle of the acoustic band, and by a typical factor of 1.5 (2.7 at worst) at the lowest frequencies tested, either way. Against published calculations of 12 defects, r²SCAN's added resistivity is within 40% for nine. For three shallow dopants it's about two to four times smaller than theirs, which we haven't explained."}, "results": {"r²SCAN": {"no_result": "Set in the endless crystal, the defect's force constants in r²SCAN leave one distortion unstable, though the supercell showed no clear instability. So it lies too near an instability for harmonic scattering rates."}, "HSE06": {"no_result": "Set in the endless crystal, the defect's force constants in HSE06 leave one distortion unstable, though the supercell showed no clear instability. So it lies too near an instability for harmonic scattering rates."}, "PBEsol": {"mean_conductivity_at_300_K_W_per_m_K": {"pure": 221, "1e17 per cm³": 219, "1e18 per cm³": 210, "1e19 per cm³": 164, "1e20 per cm³": 63.3, "1e21 per cm³": 10.4}, "defects_per_cm3_that_lower_it_by": {"a tenth": 2.5e+18, "half": 3.5e+19}, "with_1e20_defects_per_cm3": {"fall_at_300_K_percent": 71, "added_thermal_resistivity_at_300_K_m_K_per_kW": 11, "conductivity_at_300_K_with_part_of_the_scattering_W_per_m_K": {"the change of the bonds alone, as if the guest had no mass": 69.7}, "other_conductivities_W_per_m_K": {"across c, at 300 K": {"pure": 220, "with_defects": 59.4}, "along c, at 300 K": {"pure": 223, "with_defects": 71.2}, "at 200 K": {"pure": 367, "with_defects": 70.1}, "at 400 K": {"pure": 157, "with_defects": 56.3}, "at 600 K": {"pure": 97.0, "with_defects": 45.1}, "with boundaries that limit free paths to 20 nm, at 300 K": {"pure": 20.6, "with_defects": 15.4}, "with boundaries that limit free paths to 100 nm, at 300 K": {"pure": 58.6, "with_defects": 31.6}, "with boundaries that limit free paths to 1000 nm, at 300 K": {"pure": 138, "with_defects": 51.5}}, "below_which_half_of_the_heat_is_carried_by_relaxation_times_at_300_K": {"frequency_THz": {"pure": 3.4}, "free_path_nm": {"pure": 350}}, "mean_scattering_rates_of_phonons_at_300_K_per_ns": {"1 THz": {"in_the_pure_crystal": 1.3}, "1.5 THz": {"in_the_pure_crystal": 2.4}, "2 THz": {"in_the_pure_crystal": 4.1}, "3 THz": {"in_the_pure_crystal": 13}, "4 THz": {"in_the_pure_crystal": 33}, "6 THz": {"in_the_pure_crystal": 29}}}, "lowest_resonance": {"frequency_THz": 0.087}, "the_guest's_neighbours": [{"to": "2 N", "distance_Å": 1.89, "stretching_constant_eV_per_Å2": 10.6}, {"to": "1 Ga", "distance_Å": 2.1, "stretching_constant_eV_per_Å2": 16.1}, {"to": "1 N", "distance_Å": 2.17, "stretching_constant_eV_per_Å2": 2.4}, {"to": "2 Ga", "distance_Å": 2.3, "stretching_constant_eV_per_Å2": 6.3}, {"to": "2 Ga", "distance_Å": 2.45, "stretching_constant_eV_per_Å2": 3.1}], "principal_stiffnesses_against_moving_that_atom_alone_eV_per_Å2": {"Ni": [7.2, 18.4, 21.6]}}}, "structure": {"host": {"cell_in_Å": {"r²SCAN": {"a": 3.189, "c": 5.193}, "HSE06": {"a": 3.184, "c": 5.18}, "PBEsol": {"a": 3.181, "c": 5.182}}, "sites_in_r²SCAN": [["Ga", "2b", 0.3333, 0.6667, 0.0], ["N", "2b", 0.3333, 0.6667, 0.3768]], "starting_structure": "a calculated one from the Materials Project"}, "the_guest's_place_in_r²SCAN_as_fractions_of_the_cell": [0.114, 0.057, 0.331], "nearby_atoms_in_r²SCAN_in_Å_from_the_guest_with_x_along_a_and_y_in_the_plane_of_a_and_b": [["Ni", 0.0, 0.0, 0.0], ["N", -0.46, 1.82, 0.18], ["N", 1.35, -1.31, 0.18], ["Ga", 1.56, 0.9, 1.05], ["N", -1.93, -1.12, 0.22], ["Ga", -1.98, 0.79, 0.93], ["Ga", -0.31, -2.1, 0.93], ["Ga", 1.33, -1.11, -1.77], ["Ga", -0.3, 1.7, -1.77], ["Ga", -1.88, -1.08, -1.74], ["N", 1.34, 0.77, -2.4], ["N", -1.89, 0.76, -2.4], ["N", -0.29, -2.02, -2.4], ["N", 1.38, 0.79, 2.93]]}, "notes": {"on all the methods": ["These values are for this defect alone, spread at random, with no clusters or precipitates. The higher concentrations may be far more than the crystal can dissolve.", "Spin–orbit coupling is left out.", "In PBEsol, the added resistivity at 1e20 per cm³ changes by 0.24% without the finest mesh of wavevectors, by relaxation times, and by 1.6% if the second neighbours' own force constants come from the strain alone.", "The pure crystal's own force constants and scattering rates were calculated once beforehand, in 599 core-hours, which the runs below leave out."], "on PBEsol": ["An atom beside the defect is held so loosely that it would move by 2.49 Å (root mean square) along its softest direction at 300 K, against 0.06 Å in the pure crystal. Harmonic force constants describe that poorly, so these values are rough."]}, "run_times": ["r²SCAN relaxation in VASP, 4 runs (73 to 193 atoms): 997 to 10,186 s each on 32 vCPUs (AMD EPYC, Intel Xeon).", "r²SCAN relaxation in VASP (73 atoms): 948 s on 16 vCPUs (AMD EPYC).", "r²SCAN force constants in VASP, 3 runs (73 atoms): 1,165 to 2,490 s each on 16 vCPUs (AMD EPYC, Intel Xeon).", "the change in the force constants, and the supercell's stability, 4 runs: 1 to 2 s each on 4 vCPUs (AMD EPYC).", "r²SCAN force constants in VASP, 7 runs (193 atoms): 4,015 to 6,095 s each on 32 vCPUs (AMD EPYC).", "the T-matrix, and the Boltzmann equation in phono3py, with no result, 2 runs: 17 to 21 s each on 16 vCPUs (Intel Xeon).", "HSE06 relaxation in VASP (73 atoms): 1,216 s on 32 vCPUs (Intel Xeon).", "HSE06 force constants in VASP, 7 runs (73 atoms): 1,473 to 2,020 s each on 32 vCPUs (AMD EPYC, Intel Xeon).", "PBEsol relaxation in VASP (73 atoms): 356 s on 16 vCPUs (AMD EPYC).", "PBEsol force constants in VASP (73 atoms): 2,144 s on 16 vCPUs (Intel Xeon).", "the T-matrix, and the Boltzmann equation in phono3py: 173 s on 16 vCPUs (Intel Xeon).", "the scattering's phase shifts, for any resonances: 57 s on 16 vCPUs (AMD EPYC)."]}